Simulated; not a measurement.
{"formula": "Mg6Sb2PN", "space_group": "Fm-3m", "property": "Bader charges", "method": {"name": "r²SCAN, with Bader's analysis of the density", "program": "our DFT code", "known_error": "In our tests on over 100 crystals, our DFT code's and VASP's mean charges of an element differed by 0.01 e in the median, and by about 0.3 e at most, in perchlorates, where our DFT code's match a calculation with all the electrons."}, "notes": ["A Bader charge is not an oxidation state: in a salt it's usually smaller, and in an alloy it also counts how the atoms share the space.", "Our own script averages the atoms' charges, and gives any maximum of the density on a bond between two like atoms of a non-metal or metalloid to those atoms.", "The values leave out spin–orbit coupling.", "The remaining notes are on the crystal's structure and ground state.", "With spin–orbit coupling a gap in r²SCAN is usually too narrow, so it needn't be nearer the real one than the gap without."], "caution": "The crystal's structure or ground state is in some doubt; see the notes after the results.", "structure": {"cell": {"a": 9.176}, "sites": [["Mg", "24e", 0.2693, 0, 0], ["Sb", "8c", 0.25, 0.25, 0.25], ["P", "4a", 0, 0, 0], ["N", "4b", 0.5, 0.5, 0.5]], "relaxed_in": "r²SCAN", "starting_structure": "a calculated one from the Alexandria database"}, "values": {"mean_charges_e": {"Mg": 1.64, "Sb": -2.32, "P": -2.53, "N": -2.67}, "mean_basin_volumes_Å3": {"Mg": 6.3, "Sb": 49.8, "P": 34.2, "N": 21.6}}, "ground_state": {"method": "r²SCAN", "program": "our DFT code", "energy_above_hull_meV_per_atom": 65, "magnetic_order": "none"}, "notes_on_the_results": {"notes": ["The remaining notes are on the crystal's structure and ground state.", "Without spin–orbit coupling, a narrow gap in r²SCAN of a compound of Sb, Te, Hg or Tl can be too wide as well as too narrow."]}, "run_times": {"this_property": ["Our DFT code, r²SCAN single point with Bader charges (10 atoms, 6×6×6 k-mesh): 8 s on 4 vCPUs (AMD EPYC)."]}}